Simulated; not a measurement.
{"formula": "K2Pt(CN)4I2", "space_group": "P2_1/c", "property": "electric field gradients and quadrupole couplings", "method": {"name": "r²SCAN", "program": "dft", "known_error": "In our tests on 74 crystals, 83 quadrupole couplings of various elements lay typically 10% from the measured ones, and within 25% four times in five, though small ones can be far off."}, "notes": ["The gradients are for atoms at rest. Vzz is the tensor's principal value of largest size. A coupling is the size of eQVzz/h, for the isotope's tabulated quadrupole moment Q (Stone, IAEA, INDC(NDS)-0833, 2021). A site's number counts its element's sites in the structure's order.", "Spin–orbit coupling is left out, which can move the gradients at and beside Pt and I. In our tests it moved some heavy elements' by next to nothing, and Bi's in Bi₂Se₃ by over half.", "The remaining notes are on the crystal's structure and ground state.", "In our tests on compounds of Rh, Ir, Pd, Pt or Au with oxygen or a halogen, the gap in r²SCAN was typically 30 to 50% narrower than HSE06's, which may itself be too wide."], "caution": "Some of these results are doubtful; see the notes after them.", "structure": {"cell": {"a": 7.28, "b": 9.238, "c": 8.955, "beta": 107.71}, "sites": [["K", "4e", 0.47, 0.2118, 0.617], ["Pt", "2a", 0, 0, 0], ["C", "4e", 0.1996, 0.0419, 0.2049], ["C", "4e", 0.2012, 0.0403, 0.8943], ["N", "4e", 0.3218, 0.0668, 0.3197], ["N", "4e", 0.3225, 0.0674, 0.8398], ["I", "4e", 0.1042, 0.7176, 0.0304]], "relaxed_in": "r²SCAN", "starting_structure": "a measured one from the Crystallography Open Database"}, "values": {"sites": {"K": {"Vzz_1e21_V_per_m2": 1.26, "asymmetry": 0.87, "isotope": "39K", "quadrupole_coupling_size_MHz": 1.84, "highest_NQR_line_MHz": 1.03}, "Pt": {"Vzz_1e21_V_per_m2": null}, "C1": {"Vzz_1e21_V_per_m2": -4.81, "asymmetry": 0.03}, "C2": {"Vzz_1e21_V_per_m2": -4.64, "asymmetry": 0.04}, "N1": {"Vzz_1e21_V_per_m2": -7.48, "asymmetry": 0.06, "isotope": "14N", "quadrupole_coupling_size_MHz": 3.7, "highest_NQR_line_MHz": 2.83}, "N2": {"Vzz_1e21_V_per_m2": -7.66, "asymmetry": 0.06, "isotope": "14N", "quadrupole_coupling_size_MHz": 3.79, "highest_NQR_line_MHz": 2.9}, "I": {"Vzz_1e21_V_per_m2": 102, "asymmetry": 0.11, "Vzz_axis": "towards a neighbouring Pt", "isotope": "127I", "quadrupole_coupling_size_MHz": 1705, "highest_NQR_line_MHz": 510}}}, "ground_state": {"method": "r²SCAN", "program": "dft", "energy_above_hull_meV_per_atom": 295, "magnetic_order": "none"}, "notes_on_the_results": {"notes": ["In 10²¹ V/m², Vzz comes out as +50.2 (asymmetry 0.03) at Pt. That isn't given as a value, since it's what is left of large parts that cancel, on which our codes have disagreed.", "Among the atoms of I, Vzz lies along 2 different directions.", "By Löwdin's projections, I's p orbital along the axis of Vzz holds 1.32 electrons, and the two across it 1.96 each on average. These counts move charge from anions to cations, so they compare only between sites with like neighbours, and to about 0.03 electron. In our tests such counts followed large changes of a gradient, but not always those of about 10%.", "Where the asymmetry is near 1, Vzz's sign and axis say little."]}, "run_times": {"this_property": ["r²SCAN single point with electric field gradients (26 atoms, 72 k-points): 12 s on 16 vCPUs (AMD EPYC).", "r²SCAN single point (26 atoms, 72 k-points): 29 s on 16 vCPUs (AMD EPYC).", "Together these used 11 vCPU-minutes."]}}